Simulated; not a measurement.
{"formula": "BaTi6O13", "space_group": "P-1", "property": "electric field gradients and quadrupole couplings", "method": {"name": "r²SCAN", "program": "dft", "known_error": "In our tests on 74 crystals, 83 quadrupole couplings of various elements lay typically 10% from the measured ones, and within 25% four times in five, though small ones can be far off."}, "notes": ["The gradients are for atoms at rest. Vzz is the tensor's principal value of largest size. A coupling is the size of eQVzz/h, for the isotope's tabulated quadrupole moment Q (Stone, IAEA, INDC(NDS)-0833, 2021). A site's number counts its element's sites in the structure's order.", "The remaining notes are on the crystal's structure and ground state.", "In a wide-gap oxide of Ti, V, Nb, Ta, Mo or W, the gap in r²SCAN is typically 0 to 15% below the measured edge of absorption, by our tests."], "caution": "Some of these results are doubtful; see the notes after them.", "structure": {"cell": {"a": 7.481, "b": 7.538, "c": 9.893, "alpha": 72.44, "beta": 74.54, "gamma": 60.99}, "sites": [["Ba", "2i", 0.1756, 0.0313, 0.1307], ["Ti", "2i", 0.092, 0.1554, 0.503], ["Ti", "2i", 0.1812, 0.3716, 0.7517], ["Ti", "2i", 0.255, 0.5079, 0.2793], ["Ti", "2i", 0.2907, 0.5411, 0.981], ["Ti", "2i", 0.3691, 0.7247, 0.5029], ["Ti", "2i", 0.4218, 0.9165, 0.7682], ["O", "2i", 0.0472, 0.4147, 0.3743], ["O", "2i", 0.0628, 0.6754, 0.1405], ["O", "2i", 0.1017, 0.8739, 0.5995], ["O", "2i", 0.1301, 0.5421, 0.8721], ["O", "2i", 0.1909, 0.7116, 0.3767], ["O", "2i", 0.2236, 0.1513, 0.6397], ["O", "2i", 0.2406, 0.8288, 0.8905], ["O", "2i", 0.3317, 0.9899, 0.3875], ["O", "2i", 0.3442, 0.2924, 0.1395], ["O", "2i", 0.3734, 0.1309, 0.853], ["O", "2i", 0.3817, 0.4457, 0.6092], ["O", "2i", 0.4446, 0.5827, 0.117], ["O", "2i", 0.4827, 0.2763, 0.3665]], "relaxed_in": "r²SCAN", "starting_structure": "a measured one from the Crystallography Open Database"}, "values": {"sites": {"Ba": {"Vzz_1e21_V_per_m2": -1.8, "asymmetry": 0.81, "isotope": "137Ba", "quadrupole_coupling_size_MHz": 10.3, "highest_NQR_line_MHz": 5.67}, "Ti1": {"Vzz_1e21_V_per_m2": 1.88, "asymmetry": 0.9, "Vzz_axis": "at 62° to its shortest bond (to O)", "isotope": "49Ti", "quadrupole_coupling_size_MHz": 11.2, "highest_NQR_line_MHz": 2.2}, "Ti2": {"Vzz_1e21_V_per_m2": -1.07, "asymmetry": 0.77, "Vzz_axis": "at 69° to its shortest bond (to O)", "isotope": "49Ti", "quadrupole_coupling_size_MHz": 6.41, "highest_NQR_line_MHz": 1.29}, "Ti3": {"Vzz_1e21_V_per_m2": 1.78, "asymmetry": 0.94, "Vzz_axis": "at 22° to its shortest bond (to O)", "isotope": "49Ti", "quadrupole_coupling_size_MHz": 10.7, "highest_NQR_line_MHz": 2.07}, "Ti4": {"Vzz_1e21_V_per_m2": 2.75, "asymmetry": 0.84, "Vzz_axis": "at 63° to its shortest bond (to O)", "isotope": "49Ti", "quadrupole_coupling_size_MHz": 16.4, "highest_NQR_line_MHz": 3.26}, "Ti5": {"Vzz_1e21_V_per_m2": -3.63, "asymmetry": 0.97, "Vzz_axis": "at 19° to its shortest bond (to O)", "isotope": "49Ti", "quadrupole_coupling_size_MHz": 21.7, "highest_NQR_line_MHz": 4.18}, "Ti6": {"Vzz_1e21_V_per_m2": 2.74, "asymmetry": 0.88, "Vzz_axis": "at 13° to its shortest bond (to O)", "isotope": "49Ti", "quadrupole_coupling_size_MHz": 16.4, "highest_NQR_line_MHz": 3.22}, "O1": {"Vzz_1e21_V_per_m2": -2.54, "asymmetry": 0.64, "isotope": "17O", "quadrupole_coupling_size_MHz": 1.57, "highest_NQR_line_MHz": 0.441}, "O2": {"Vzz_1e21_V_per_m2": -2.7, "asymmetry": 0.69, "isotope": "17O", "quadrupole_coupling_size_MHz": 1.67, "highest_NQR_line_MHz": 0.464}, "O3": {"Vzz_1e21_V_per_m2": 1.31, "asymmetry": 0.72, "isotope": "17O", "quadrupole_coupling_size_MHz": 0.811, "highest_NQR_line_MHz": 0.225}, "O4": {"Vzz_1e21_V_per_m2": 1.4, "asymmetry": 0.64, "isotope": "17O", "quadrupole_coupling_size_MHz": 0.869, "highest_NQR_line_MHz": 0.244}, "O5": {"Vzz_1e21_V_per_m2": -1.71, "asymmetry": 0.41, "isotope": "17O", "quadrupole_coupling_size_MHz": 1.06, "highest_NQR_line_MHz": 0.309}, "O6": {"Vzz_1e21_V_per_m2": -2.39, "asymmetry": 0.63, "isotope": "17O", "quadrupole_coupling_size_MHz": 1.48, "highest_NQR_line_MHz": 0.415}, "O7": {"Vzz_1e21_V_per_m2": 1.78, "asymmetry": 0.57, "isotope": "17O", "quadrupole_coupling_size_MHz": 1.1, "highest_NQR_line_MHz": 0.313}, "O8": {"Vzz_1e21_V_per_m2": 1.86, "asymmetry": 0.39, "isotope": "17O", "quadrupole_coupling_size_MHz": 1.15, "highest_NQR_line_MHz": 0.336}, "O9": {"Vzz_1e21_V_per_m2": -3.98, "asymmetry": 0.18, "isotope": "17O", "quadrupole_coupling_size_MHz": 2.46, "highest_NQR_line_MHz": 0.734}, "O10": {"Vzz_1e21_V_per_m2": -1.22, "asymmetry": 0.91, "isotope": "17O", "quadrupole_coupling_size_MHz": 0.758, "highest_NQR_line_MHz": 0.204}, "O11": {"Vzz_1e21_V_per_m2": -2.41, "asymmetry": 0.85, "isotope": "17O", "quadrupole_coupling_size_MHz": 1.49, "highest_NQR_line_MHz": 0.405}, "O12": {"Vzz_1e21_V_per_m2": -2.47, "asymmetry": 0.64, "isotope": "17O", "quadrupole_coupling_size_MHz": 1.53, "highest_NQR_line_MHz": 0.429}, "O13": {"Vzz_1e21_V_per_m2": 2.44, "asymmetry": 0.92, "isotope": "17O", "quadrupole_coupling_size_MHz": 1.51, "highest_NQR_line_MHz": 0.405}}}, "ground_state": {"method": "r²SCAN", "program": "dft", "energy_above_hull_meV_per_atom": 1, "magnetic_order": "none"}, "notes_on_the_results": {"notes": ["Where the asymmetry is near 1, Vzz's sign and axis say little."]}, "run_times": {"this_property": ["r²SCAN single point with electric field gradients (40 atoms, 90 k-points): 22 s on 16 vCPUs (AMD EPYC)."]}}